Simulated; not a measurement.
{"material": "Ni₂In₃ with Sn on 4 of 12 In sites", "family": "alloyed compounds of solder joints and wire bonds", "design": {"compound": "Ni2In3", "pad_additive": "none", "pad_percent": 40, "solder_additive": "Sn", "solder_percent": 30}, "formula": "Ni2In2Sn", "started_from": "a measured structure of the plain compound (Zeitschrift für Metallkunde 41, 401, 1950; Crystallography Open Database 1538148)", "space_group_of_that_start": "P-3m1", "method": "r²SCAN, at 0 K, with the cell and atoms relaxed and without spin–orbit coupling", "check_against_measurements": {"summary": "For plain compounds the change of volume passed its check against diffraction, where differences between two missed by 1.6 percentage points (root mean square, 106 crystals), or 2.1 for those of Fe and Co (19). So did an additive's effect on it in alloys without Fe or Co, missing by 0.8 in 10 series. The heat was compared with calorimetry on 52 crystals, and on 11 additions, whose effects it missed by 3.7 kJ for each mole of atoms, against a bar of 2.5, and the energy above rivals is unchecked.", "properties": {"change of volume": {"bar": "missed, with an error in an additive's effect of 1.01 percentage points in alloys with Fe or Co, the only ones that missed, against a bar of 1 and 1.7 for predicting no change", "least_change_taken_as_resolved": "2.2 percentage points"}, "heat of reaction": {"bar": "missed, with an error in a change of 11 kJ for each mole of atoms, against a bar of 8 and 27 for predicting no change", "least_change_taken_as_resolved": "11.1 kJ/mol of atoms"}}}, "warnings": "The compound is in the lowest of the ordered structures that were tried, which isn't always the one that is known, and it may form only when hot or under pressure. Most measured compounds of Cu, Ni, Fe and Co give out more heat than is calculated, so a positive heat needn't mean that one doesn't form. The rivals are the elements and a list of binary compounds, calculated in the same way, with no solid solutions or ternary compounds. Phonons aren't tested.", "volume_change_on_forming_from_the_solid_elements_percent": -12.35, "heat_of_formation_kJ_per_mole_of_atoms": -19.37, "energy_above_its_rivals_kJ_per_mole_of_atoms": 2.5, "rivals_lowest_mixture_by_shares_of_the_atoms": {"Ni2In3": 0.2, "Ni3In7": 0.4, "NiSn": 0.4}, "largest_move_of_an_atom_on_relaxing_angstrom": 0.09, "largest_strain_of_the_cells_shape_percent": 1.6, "passes_the_test_of_stability": true, "test_of_stability": "On relaxing, no atom moves by over 0.6 Å and the cell's shape strains by at most 12%. The crystal also lies at most 5 kJ for each mole of atoms above its rivals, or, if the compound without additives already lies above its own rivals, at most 5 kJ more than that.", "volume_cubic_angstrom_per_atom": 17.73, "density_g_per_cm3": 8.724, "structure_before_relaxing": {"cell_angstrom": [[4.3812, 0.0, 0.0], [-2.1906, 3.7942, 0.0], [0.0, 0.0, 5.288]], "symbols": ["Ni", "Ni", "In", "In", "Sn"], "fractional_positions": [[0.33333, 0.66667, 0.865], [0.66667, 0.33333, 0.135], [0.0, 0.0, -0.0], [0.33333, 0.66667, 0.359], [0.66667, 0.33333, 0.641]]}, "structure_after_relaxing": {"cell_angstrom": [[4.429, -0.0, 0.0], [-2.2145, 3.8357, 0.0], [0.0, 0.0, 5.2182]], "symbols": ["Ni", "Ni", "In", "In", "Sn"], "fractional_positions": [[0.33333, 0.66667, 0.848], [0.66667, 0.33333, 0.1477], [-0.0, -0.0, 0.00635], [0.33333, 0.66667, 0.34727], [0.66667, 0.33333, 0.65068]]}, "additives_sites": "One ordered arrangement, the lowest that the learned potential PET-MAD found on relaxing candidates. It also gave the starting volume.", "unused_percentage": "Where the design's additive is \"none\", nothing is added, and the percentage beside it has no effect.", "run_times": ["search of arrangements with the learned potential PET-MAD (20 atoms): 56 s on 16 vCPUs (AMD EPYC).", "r²SCAN relaxation of the cell, 2 runs (5 atoms): 306 to 333 s each on 4 vCPUs (Intel Xeon).", "r²SCAN bands in the DFT code (5 atoms): 23 s on 16 vCPUs (AMD EPYC)."]}